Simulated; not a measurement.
{"fragment": "OH", "formula": "HO", "covered_by": "(EtCp)*, 2 in the cell, or 1.2 a nm²", "abbreviations": {"EtCp": "ethylcyclopentadienyl, C7H9"}, "face": "Ir(111)", "about": "Part of a network of reactions for the thermal atomic layer deposition of Ir on itself. The slab was cut from the crystal at rev-vdW-DF2's lattice (a = 3.859 Å), and is 11.1 Å thick, with its lowest 67% of atoms held. In rev-vdW-DF2's tests of this slab with Cl, CO and an adatom, a finer k-mesh than the energies' moved an energy of adsorption by up to 0.02 eV (1.0%), a wider cell (where the site was the same) by 0.05 eV (2.3%), and more held layers by 0.06 eV (2.9%), where the percentages are of those energies' mean size.", "method": "Plane-wave PAW DFT in our DFT code. rev-vdW-DF2 made the structures and vibrations, from starts that learned potentials proposed, and r²SCAN+rVV10, optB88-vdW and RPBE are single points on those structures. optB88-vdW is close kin to rev-vdW-DF2, so their agreement shows little. RPBE has no dispersion, so it binds large fragments too weakly, to the slab and to each other. A star marks what is adsorbed. Energies are electronic, with no zero-point energy unless they say so. PET-MAD ran with D3 dispersion. The slab is Ir150, with its lowest 100 atoms held, in a cell of 1.61 nm² by 27.5 Å, with a dipole correction. Its k-mesh is 2×2 shifted for structures and 3×3 shifted for energies, which are extrapolated from a Gaussian smearing of 0.2 eV. Each energy had a search for lower electronic states. rev-vdW-DF2's also tested for a magnet, and the other methods have spin only where it found one. In a bond or a structure the slab's atoms are marked (s) and the layer's (l), and z is from the slab's highest atom under the layer alone. Atoms count as bonded within 1.22 times the sum of their covalent radii plus 0.1 Å, and hollows of different stacking aren't told apart. Wavenumbers are with the slab held still, so by the reduced mass the stretch of a bond to one of its atoms is too low, by up to about half where that atom is much the lighter. The layer is held still too, so the stretch of a heavy atom's bond to one of its light atoms can be several times too low. The layer's copies are spectators, and whatever the equation names is added to them. Every structure has that same count, which stay whole on the slab but are arranged anew, and its energy is taken against the layer alone, as its own search arranged it, which needn't be the lowest way. What is added can squeeze the spectators into the rest of a small cell, which can cost more than on a wide face at this coverage. Only a metal atom that is added, bare or in a complex, may bond to spectators, and not if one of its ligands is their like. Any other bond to one counts as another species, and so as another step. Whether such a layer would form, or last at a process's temperature, isn't tested here.", "the_layer_alone_in_rev-vdW-DF2": {"copies_by_their_bonds": {"C to 1 Ir (×5)": 2}}, "known_errors": ["Against 9 binding energies of H, O and small molecules on Ru, Rh and Ir, derived from measurements, the mean absolute error was 0.33 eV (29% of the mean size) in rev-vdW-DF2, 0.49 (43%) in r²SCAN+rVV10, 0.33 (29%) in optB88-vdW and 0.29 (25%) in RPBE. In rev-vdW-DF2, all of them were too strong. RPBE's error is mostly that of NH₃ and two alkanes, which it binds too weakly or not at all. In rev-vdW-DF2, 7 differences between them of over 0.2 eV (0.61 on average) were 25% off, and 100% had the right sign. So rev-vdW-DF2 missed our pass mark (0.2 eV and 25%, with differences under 50% off and 85% right in sign). Trends between faces are barely tested. No measured case had a halogen, a precursor or a large ligand, or was on Mo or a compound.", "That check is of clean faces. Among spectators only two values were checked, water's binding among O on Ru and CO's barrier to burning among O on Rh (with 0.44 of a layer, against the measured 0.5), and the mean absolute error was 0.18 eV (20% of the mean size) in rev-vdW-DF2, 0.33 (37%) in r²SCAN+rVV10, 0.18 (21%) in optB88-vdW and 0.27 (30%) in RPBE. These are too few for a pass.", "A lower arrangement may exist. A fragment that is no step's reactant has seldom had such a start.", "Of 161 random states and tops on covered faces, a search twice as long from another seed found one lower by over 0.1 eV for 29 (18%), by 1.12 eV at most, and only a higher one for 25. It found one for 1 of the 2 that had none.", "In 14 random cases with no spin in the narrower cells, VASP's r²SCAN+rVV10 gave the saddles' heights over their two ends within 0.008 eV of this program's on average (1.0% of their mean size), and 0.04 eV at worst."], "search": "The learned potential PET-MAD relaxed 73 starts, and then 32 changes to the lowest. Some were set aside, as a spectator broke up (5 starts); it bonded to a spectator (4 starts). Another learned potential relaxed the lowest again. DFT relaxed 4 of the proposed structures.", "reaction": "H2O(g) → OH* + 0.5 H2(g)", "its_energy_eV": {"covered": {"rev-vdW-DF2": 0.14, "r²SCAN+rVV10": 0.06, "optB88-vdW": 0.08, "RPBE": 0.58, "range": "0.52 eV, 242% of their mean size (0.08 eV without RPBE)", "signs": "agree"}, "clean": {"rev-vdW-DF2": 0.2, "r²SCAN+rVV10": 0.1, "optB88-vdW": 0.18, "RPBE": 0.67}}, "rise_from_the_clean_face_eV": {"rev-vdW-DF2": -0.06, "r²SCAN+rVV10": -0.03, "optB88-vdW": -0.1, "RPBE": -0.1, "range": "0.07 eV, of values near zero (0.07 eV without RPBE)", "signs": "too near zero to tell"}, "in_rev-vdW-DF2": {"bonded": "O to 1 Ir", "bonded_on_the_clean_face": "O to 2 Ir", "bonds_to_the_slab_Å": {"O1–Ir(s)": [2.01]}, "own_bonds_Å": {"O1–H2": 0.98}, "bader_charge_e": -0.46, "bader_charges_e": {"O1": -0.98, "H2": 0.53}, "work_function_eV": {"the_layer_alone": 4.25, "with_it": 4.3}, "wavenumbers_cm-1": "98 174 231 476 889 3615", "to_the_nearest_spectators_Å": ["O1–H(l) 2.28", "O1–H(l) 3.31"], "structure_Å": "O1 0.00 0.00 1.85; H2 0.04 0.93 2.16; Ir(s) 0.10 0.06 -0.15; H(l) -0.04 -2.25 2.27; H(l) -2.88 -1.53 2.45"}, "notes": ["Some of the clean face's values are from a cell of another width."], "run_times": ["a search for a fragment's layers with the learned potential PET-MAD (262 atoms): 4,219 s on 16 vCPUs (AMD EPYC).", "anneals by molecular dynamics, and relaxations with a learned potential, and not DFT (182 atoms): 118 s on one shared H100.", "relaxations with a learned potential, and not DFT, 2 runs (182 to 184 atoms): 2 s each on one shared H100.", "rev-vdW-DF2 relaxation of a slab in our DFT code, 8 runs (182 to 184 atoms): 279 to 618 s each on 16 vCPUs (AMD EPYC, Intel Xeon).", "a run of our DFT code that needed more memory, 4 runs (182 to 184 atoms): 241 to 380 s each on 16 vCPUs (AMD EPYC, Intel Xeon).", "rev-vdW-DF2 single point on a slab in our DFT code, with a search for lower electronic states, 4 runs (182 to 184 atoms): 634 to 1,460 s each on 32 vCPUs (AMD EPYC, Intel Xeon).", "a search for a fragment's poses with the learned potential PET-MAD (152 atoms): 222 s on 16 vCPUs (AMD EPYC).", "a search for a fragment's poses among spectators with the learned potential PET-MAD (184 atoms): 604 s on 16 vCPUs (Intel Xeon).", "r²SCAN+rVV10 single point on a slab in our DFT code, with a search for lower electronic states, 2 runs (182 to 184 atoms): 1,369 to 2,169 s each on 16 vCPUs (Intel Xeon).", "optB88-vdW single point on a slab in our DFT code, with a search for lower electronic states, 2 runs (182 to 184 atoms): 249 to 345 s each on 16 vCPUs (AMD EPYC, Intel Xeon).", "RPBE single point on a slab in our DFT code, with a search for lower electronic states, 2 runs (182 to 184 atoms): 547 to 694 s each on 16 vCPUs (Intel Xeon).", "rev-vdW-DF2 single point on a slab in our DFT code, with a search for lower electronic states (182 atoms): 252 s on 16 vCPUs (Intel Xeon).", "rev-vdW-DF2 force constants of an adsorbate by finite differences in our DFT code (184 atoms): 1,833 s on 16 vCPUs (Intel Xeon)."]}